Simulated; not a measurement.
{"formula": "TlAl(CO3)2", "space_group": "R-3", "property": "band gap", "method": {"name": "HSE06, without phonons or spin–orbit coupling, but for the values that name the coupling", "program": "dft", "known_error": "In our tests on 56 compounds of Tl, Pb or Bi, HSE06 without spin–orbit coupling missed the measured gap by 0.5 eV on average, and was usually too wide."}, "notes": ["HSE06's band edges were sought on its k-mesh, at points where the ground state's bands lie at or near their edges, and where its own levels pointed to a narrower gap. So a place that symmetry doesn't fix is usually taken from those bands, and is only rough.", "The change that spin–orbit coupling makes to the gap is from HSE06 made self-consistent with it.", "In our tests on 16 gaps under 4 eV, HSE06 with the coupling was 0.2 eV narrower than measured on average, and it can be 1 eV narrower in an ionic crystal.", "Coordinates of k are in the reciprocal axes of the conventional cell."], "structure": {"cell": {"a": 4.698, "c": 19.049}, "sites": [["Tl", "3a", 0, 0, 0], ["Al", "3b", 0, 0, 0.5], ["C", "6c", 0, 0, 0.222], ["O", "18f", 0.0342, 0.4315, 0.8908]], "relaxed_in": "r²SCAN", "starting_structure": "a calculated one, made by putting other elements into a structure from the Materials Project or the Crystallography Open Database and relaxing it with the learned potential PET-OMat"}, "values": {"band_gap_eV": 5.36, "gap_type": "indirect", "valence_top_at": "near k = (0.28, 0.19, 1)", "conduction_bottom_at": "zone-boundary point k = (0.5, 0, 0.5)", "least_direct_gap_eV": 5.54, "least_direct_gap_at": "near k = (0.43, 0.07, 1.07)", "band_gap_with_spin_orbit_eV": 5.14, "least_direct_gap_with_spin_orbit_eV": 5.31}, "ground_state": {"method": "r²SCAN", "program": "dft", "energy_above_hull_meV_per_atom": 0, "band_gap_eV": 4.47, "band_gap_with_spin_orbit_eV": 4.24, "magnetic_order": "none"}, "run_times": {"this_property": ["HSE06 single point with band energies, 2 runs (10 atoms): 7 s (32 k-points, bands at 2 k-points) and 12 s (49 k-points, bands at 4 k-points) on 16 vCPUs (AMD EPYC).", "HSE06+SOC single point with band energies (10 atoms, 32 k-points, bands at 2 k-points): 34 s on 16 vCPUs (AMD EPYC).", "Together these used 14 vCPU-minutes."]}}